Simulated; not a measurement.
{"formula": "La2Zr2O5Te2", "space_group": "I4/mmm", "property": "band gap under pressure", "method": {"name": "r²SCAN+rVV10, from cells of slightly less and more volume with the shape and atoms relaxed, at 0 K", "program": "dft", "known_error": "In our tests of r²SCAN on nine mostly stiff crystals without moments, the gap's dE/d ln V was on average 1.0 eV from the measured one and its dE/dP 7 meV per GPa, though a soft crystal's error per GPa can be many times that."}, "notes": ["The slopes leave out spin–orbit coupling, which can change them.", "The remaining notes are on the crystal's structure and ground state.", "The gap in r²SCAN+rVV10 is typically 20 to 30% too narrow, by our tests.", "With spin–orbit coupling a gap in r²SCAN+rVV10 is usually too narrow, so it needn't be nearer the real one than the gap without."], "structure": {"cell": {"a": 4.111, "c": 26.722}, "sites": [["La", "4e", 0, 0, 0.3493], ["Zr", "4e", 0, 0, 0.0728], ["O", "2a", 0, 0, 0], ["O", "8g", 0, 0.5, 0.0914], ["Te", "4e", 0, 0, 0.2009]], "relaxed_in": "r²SCAN+rVV10", "starting_structure": "a calculated one from the Alexandria database"}, "values": {"gap_slope_with_pressure_meV_per_GPa": -48.6, "gap_slope_with_log_volume_eV": 2.39, "least_direct_gap_slope_with_log_volume_eV": 2.39, "hydrostatic_bulk_modulus_GPa": 49.2}, "ground_state": {"method": "r²SCAN+rVV10", "program": "dft", "energy_above_hull_meV_per_atom": 99, "band_gap_eV": 1.19, "band_gap_with_spin_orbit_eV": 0.91, "magnetic_order": "none"}, "notes_on_the_results": {"notes": ["With 2% less and more volume (steps of 0.02 in ln V), and the shape and atoms relaxed, the pressure changes by +1.19 and −0.78 GPa, which is a bulk modulus of 49.2 GPa. Each 1% of volume changes a by 0.04% and c by 0.92%.", "The r²SCAN+rVV10 gap changes by −52 meV when squeezed and by +44 meV when stretched, so dE/d ln V is 2.39 eV and dE/dP is −48.6 meV per GPa.", "The gap stays direct, so the least direct gap has nearly the same slope."]}, "run_times": {"this_property": ["r²SCAN+rVV10 relaxation in a fixed cell, 7 runs (11 atoms, 243 k-points): from 9 s (2 steps) to 15 s (5 steps) on 16 vCPUs (AMD EPYC), summing to 86 s.", "r²SCAN+rVV10 single point with band energies, 3 runs (11 atoms, 49 k-points): from 10 s (bands at 26 k-points) to 11 s (bands at 27 k-points) on 4 vCPUs (AMD EPYC), summing to 31 s.", "Together these used 25 vCPU-minutes."]}}